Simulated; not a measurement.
{"formula": "AsSe2", "space_group": "C2", "property": "point defect", "of": {"defect": "Sb on Se's site", "site": ["Se", "4c", 0.0333, 0.2789, 0.932]}, "method": {"name": "DD-RSH-CAM supercell at one k-point, with the atoms held where r²SCAN+rVV10 left them after a search in PBEsol, and corrected for its size", "program": "VASP 6.6.1, with our DFT code for the band gap and the permittivities, and pydefect 0.10.1 for the correction", "known_error": "Four deep acceptors' levels were 0.4 to 1.2 eV deeper than measured."}, "notes": ["Only the nearest neighbours are listed, so longer bonds may be left out.", "The remaining notes are on the crystal's structure and ground state.", "The gap in r²SCAN+rVV10 is typically 20 to 30% too narrow, by our tests."], "caution": "Some of these results are doubtful; see the notes after them.", "structure": {"cell": {"a": 15.449, "b": 4.167, "c": 11.925, "beta": 124.1}, "sites": [["As", "4c", 0.1322, 0, 0.4403], ["As", "4c", 0.1841, 0.9133, 0.059], ["Se", "4c", 0.0333, 0.2789, 0.932], ["Se", "4c", 0.0916, 0.3678, 0.5662], ["Se", "4c", 0.168, 0.7924, 0.8515], ["Se", "4c", 0.2039, 0.3793, 0.3512]], "relaxed_in": "r²SCAN+rVV10", "starting_structure": "a calculated one from the Alexandria database"}, "values": {"host_band_gap_eV": 1.83, "stable_charges": [1, 0, -1], "transition_levels": [{"charges": "+1/0", "above_valence_band_eV": 0.61, "below_conduction_band_eV": 1.22}, {"charges": "0/-1", "above_valence_band_eV": 0.81, "below_conduction_band_eV": 1.01}]}, "ground_state": {"method": "r²SCAN+rVV10", "program": "our DFT code", "energy_above_hull_meV_per_atom": 15, "magnetic_order": "none"}, "notes_on_the_results": {"notes": ["Charges from +1 to −1 were calculated, in a supercell of 48 atoms whose images lie 9.9 Å apart. There, at one mean-value k-point, away from Γ, VASP relaxed nine defect structures with PBEsol, and then, with r²SCAN+rVV10, the best at each charge that the defect held. A relaxation stops, often at its first step in the second functional, once it is predicted to gain under 4 meV more in the first or 8 meV in the second, and that gain is counted. One that runs out of steps may have up to 50 meV left. The size correction (after Kumagai and Oba) uses a static permittivity of 7.4 to 18.3 by axis. Of three sites it is on the one that is lowest at a charge of −1, by 0.07 and 0.26 eV in PBEsol. Its other charges were started only there, and on another site its levels may differ. Of the four sites that Se has, only three were calculated.", "VASP then ran DD-RSH-CAM on three of the defect's structures and on the perfect cell, with the atoms held. Those are the states that were stable in r²SCAN or might become so, and the hybrid hasn't tested any other charge. The valence-band top is the perfect cell's highest level, moved by r²SCAN's step from its k-point to the true top, and the gap of 1.8 eV is DD-RSH-CAM's by our DFT code. DD-RSH-CAM's share of exact exchange falls from 100% at short range to 10% at long range, which is the inverse of the crystal's electronic permittivity, and is half way between at 0.4 Å.", "As the Fermi level rises through the gap, the defect's charge goes from +1 to 0, then −1. (+1/0) lies 0.61 eV above the valence-band top and 1.22 eV below the conduction-band bottom. (0/−1) lies 0.81 eV above the valence-band top and 1.01 eV below the conduction-band bottom.", "Counting from the valence-band top, the study from r²SCAN+rVV10's energies, in HSE06's gap of 1.8 eV, has (+1/0) at 0.45 eV; (0/−1) at 0.69 eV. That puts (+1/0) 1.32 eV and (0/−1) 1.08 eV below HSE06's conduction-band bottom.", "At a charge of −1, it has 1 Se at 2.61 Å and 2 As at 2.68 to 2.81 Å, where Se had 1 Se at 2.36 Å and 1 As at 2.47 Å, and lies 0.3 Å off the site. At a charge of 0, with one unpaired electron and 50% of the atoms' spin on one Sb, it has 1 Se at 2.61 Å and 1 As at 2.69 Å, where Se had 1 Se at 2.36 Å and 1 As at 2.47 Å. At a charge of +1, it has 3 Se at 2.68 to 3.06 Å and 1 As at 2.70 Å, where Se had 1 Se at 2.36 Å and 1 As at 2.47 Å, and lies 0.7 Å off the site.", "The charge 0 is stable by only 0.10 eV, which is within this method's error, so it may not be stable at all."]}, "run_times": {"this_property": ["Our DFT code, r²SCAN DFPT permittivity and Born charges with their ground state (12 atoms, 80 k-points, further k-points of its own for the field's response): 67 s on 16 vCPUs (AMD EPYC).", "Our DFT code, RPA@r²SCAN dielectric matrix at one q-point with its ground state (12 atoms, 3 k-points, 1,326 empty bands, 150 eV screening cutoff): 55 s on 16 vCPUs (AMD EPYC).", "Our DFT code, DD-RSH-CAM single point (12 atoms, 54 k-points): 3.3 min on 16 vCPUs (AMD EPYC).", "Our DFT code, DD-RSH-CAM's screened stand-in single point with band energies (12 atoms, 54 k-points, bands at 6 k-points): 5.1 min on 16 vCPUs (AMD EPYC).", "Our DFT code, r²SCAN single point, 2 runs (12 atoms): 17 s (36 k-points) and 41 s (120 k-points) on 4 vCPUs (AMD EPYC).", "Our DFT code, r²SCAN single point with band energies (12 atoms, 36 k-points, bands at 84 k-points): 17 s on 16 vCPUs (AMD EPYC).", "Our DFT code, r²SCAN single point with band energies, 4 runs (12 atoms): from 14 s (36 k-points, bands at 15 k-points) to 25 s (81 k-points, bands at 4 k-points) on 4 vCPUs (AMD EPYC), summing to 78 s.", "Our DFT code, HSE06 single point with band energies (12 atoms, 54 k-points, bands at 6 k-points): 4.5 min on 16 vCPUs (AMD EPYC).", "Our DFT code, r²SCAN DFPT Γ-point phonons, permittivity and Born charges with their ground state (12 atoms, 80 k-points, further k-points of its own for the field's response): 1.8 min on 16 vCPUs (AMD EPYC).", "pydefect, finite-size charge corrections, 10 runs: 2 to 3 s each on 4 vCPUs (AMD EPYC), summing to 25 s.", "Its runs, timed or not, include those on the perfect crystal, and the semilocal search for the defect's structures."]}}